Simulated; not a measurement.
{"property": "core-level binding energies and their shifts (XPS)", "surface": "bare Cu(110)", "species": "What this step leaves on the surface.", "step": "Dissociative adsorption, on bare Cu(110): SiMe₃(NMe₂) dissociates at its bond to NMe₂", "equation": "SiMe₃(NMe₂) → SiMe₃* + NMe₂*", "notation": "A star marks what is bound to the surface. Me is methyl and NMe₂ is dimethylamido.", "molecules": ["SiMe₃(NMe₂), (dimethylamino)trimethylsilane (DMATMS)"], "structure_from": "r²SCAN+rVV10 in our DFT code relaxed it, after a search with a learned potential. In that functional the step's energy is -1.12 eV, where a negative one is downhill. That doesn't show that the step occurs, and the product may have lower forms.", "series": ["Core levels after a step on several surfaces: SiMe₃(NMe₂) dissociates at its bond to NMe₂, changing the surface"], "slab": "The slab was cut from the bulk crystal, with 6 atomic layers. The lowest 2 are held at the bulk's places. Here its cell has 72 Cu, Si, 5 C, 15 H and N in all, on 1.08 nm², which makes 0.93 of the added species per nm².", "definition": "A binding energy is the energy that takes one electron out of that atom's core shell, with the other electrons relaxed and the nuclei held, as in the main line of an X-ray photoelectron spectrum (XPS). It counts from the Fermi level. For a shift from a gas, the clean face's work function is added. A shift is this line less the other, so that a positive one is a higher binding energy. Its initial-state part is the change in the depth of the shell's Kohn–Sham level without a hole, and its final-state part is the rest, which is negative where the hole is better screened. Satellites, multiplets and vibrations are left out.", "method": "Plane-wave PAW DFT in VASP 6.6.1, in r²SCAN, RPBE and PBEsol, all on that one structure, with a cutoff of 450 eV, real-space projectors, Gaussian smearing of 0.15 eV, a shifted 4×4 mesh, and the Coulomb kernel cut off across the vacuum. The PAW files are Cu, Si_GW, C, H and N_GW. Each energy is the difference of two self-consistent total energies, with and without the hole (ΔSCF). The hole is spherical and has no spin, and the rest of the core is frozen. The runs have no spin. The electron goes to the Fermi level. Our own classical correction, for a charge and its mirror image with the calculated dipole, takes out the repulsion of the hole's periodic images. Charges are Bader's, from critic2, and count the hole's own. They're only a rough guide to a shift, since a hole makes its atom's basin swell, and the border between two atoms of one element moves easily. So a species' gain of Bader electrons overstates what the hole draws from the slab, most of all where its atom is bonded to the surface. A bond here is a distance within about 0.4 Å of the sum of two covalent radii. For H that is 0.3 Å, so a line's fragment may be named without an H that bridges to the surface.", "scale": "The calculation gives only differences, so each functional is made to match one measured line of each element, which no shift depends on: Si 2p3/2 at 107.1 eV in SiH4 gas (our estimate from the 107.3 eV that Ozaki et al., 2016 give for Si 2p, which we take for the doublet's centre); N 1s at 405.52 eV in NH3 gas (as given by Jana and Herbert, 2023); C 1s at 290.84 eV in CH4 gas (as given by Wang and Chong, 2025); Cu 2p3/2 at 932.7 eV from the Fermi level in copper (as given by the X-Ray Data Booklet).", "known_errors": "Our lab check was on faces of metals, clean and with atoms or small molecules. r²SCAN missed 19 measured shifts of the substrate's own top atoms by 0.07 eV on average, or 20% of their mean size (RPBE by 0.06 eV and PBEsol by 0.06 eV), and by 0.1 at most, and had the right sign in 15 of the 15 of 0.2 eV or more. It missed 34 binding energies by 0.20 eV on average, or 0.05% (RPBE by 0.26 eV and PBEsol by 0.27 eV), and by 0.7 at most. In a change of those from one species or surface to another it missed by 0.29 eV, or 23% of the changes' mean size. That met our own marks. It had no case like this one, with such a species on this sort of substrate, so these values' errors may be larger. On the molecules by which we chose the PAW files, r²SCAN's shifts differed on average from those of all-electron PySCF, whose whole core relaxes, by 0.18 eV for Si (7%; 6 molecules; 0.11 eV in the final-state part alone), 0.04 eV for N (1%; 8 molecules; 0.02 eV in the final-state part alone), 0.05 eV for C (1%; 10 molecules; 0.03 eV in the final-state part alone) and 0.09 eV for Cu (16%; 3 molecules; 0.10 eV in the final-state part alone). In tests on Al, Cu or Ru, a line moved by 0.02 eV on average and 0.07 at most with the holes twice as far apart, at the same coverage (6 holes, in PBEsol); by 0.01 eV on average and 0.02 at most with a finer k-mesh (6 holes, in PBEsol); by 0.04 eV on average and 0.14 at most with a cutoff of 600 eV and exact projectors (6 holes, in r²SCAN). At the top of a tall species the holes' distance moved one by 0.11 eV. No thicker slab of a metal was tested. No shift of a surface species from a free molecule was checked against measurements, and such a one also has the error of the face's vacuum level. The lines are for this coverage, and include the field of the species in the other cells. In three PBEsol tests outside metals, a quarter of the coverage moved a line by 0.14 to 0.37 eV, or 14 to 27% of the species' change to the vacuum level. A line also depends on its structure: bonds 0.02 Å shorter moved one molecule's Hf 4f by 0.22 eV.", "substrate": {"about": "Its own lines are of a hole in a supercell of 64 atoms of the bulk crystal, at the slab's calculated lattice. The scales' crystals have lattices of their own, so even a pure metal's line can differ a little from the one that sets its scale.", "binding_energy_eV": {"Cu 2p3/2": {"r²SCAN": 932.8, "RPBE": 932.81, "PBEsol": 932.81}}, "clean_face's_work_function_eV": {"r²SCAN": 4.47, "RPBE": 4.26, "PBEsol": 4.56}, "work_function_with_the_species_in_r²SCAN_eV": 3.97}, "lines": [{"line": "Si 2p3/2", "atom": "Si1", "which_is": "Si in C3H9Si, bonded to 3 C, and to 2 Cu of the surface", "atoms_like_it_with_itself": 1, "bond_lengths_ang": {"C": [1.89, 1.89, 1.89], "surface Cu": [2.37, 2.51]}, "height_over_the_clean_face's_outermost_heavy_atom_ang": 2.1, "binding_energy_eV": {"r²SCAN": 99.36, "RPBE": 99.42, "PBEsol": 99.46}, "shifts": [{"from": "free SiMe3(NMe2)'s Si bonded to N and 3 C", "eV": {"r²SCAN": -2.02, "RPBE": -2.1, "PBEsol": -1.85}, "initial-state_part_in_r²SCAN_eV": 0.75, "final-state_part_in_r²SCAN_eV": -2.77}], "in_r²SCAN": {"bader_charge_without_and_with_the_hole_e": [2.1, 1.19], "species'_gain_of_bader_electrons_with_the_hole": 0.89, "correction_for_the_hole's_images_already_included_eV": -0.02}}, {"line": "N 1s", "atom": "N2", "which_is": "N in C2H6N, bonded to 2 C, and to 2 Cu of the surface", "atoms_like_it_with_itself": 1, "bond_lengths_ang": {"C": [1.46, 1.46], "surface Cu": [1.97, 1.98]}, "height_over_the_clean_face's_outermost_heavy_atom_ang": 1.6, "binding_energy_eV": {"r²SCAN": 397.68, "RPBE": 397.76, "PBEsol": 397.92}, "shifts": [{"from": "free SiMe3(NMe2)'s N bonded to 2 C and Si", "eV": {"r²SCAN": -1.58, "RPBE": -1.67, "PBEsol": -1.42}, "initial-state_part_in_r²SCAN_eV": 1.41, "final-state_part_in_r²SCAN_eV": -2.99}], "in_r²SCAN": {"bader_charge_without_and_with_the_hole_e": [-1.14, -1.15], "species'_gain_of_bader_electrons_with_the_hole": 0.63, "correction_for_the_hole's_images_already_included_eV": -0.02}}, {"line": "C 1s", "atom": "C3", "which_is": "C in C2H6N, bonded to 3 H and N", "atoms_like_it_with_itself": 2, "bond_lengths_ang": {"H": [1.1, 1.1, 1.1], "N": [1.46]}, "height_over_the_clean_face's_outermost_heavy_atom_ang": 2.5, "binding_energy_eV": {"r²SCAN": 284.9, "RPBE": 284.91, "PBEsol": 284.86}, "shifts": [{"from": "free SiMe3(NMe2)'s C bonded to 3 H and N", "eV": {"r²SCAN": -1.79, "RPBE": -1.91, "PBEsol": -1.73}, "initial-state_part_in_r²SCAN_eV": 0.54, "final-state_part_in_r²SCAN_eV": -2.33}], "in_r²SCAN": {"bader_charge_without_and_with_the_hole_e": [0.38, -0.75], "species'_gain_of_bader_electrons_with_the_hole": 0.53, "correction_for_the_hole's_images_already_included_eV": -0.04}}, {"line": "C 1s", "atom": "C4", "which_is": "C in C3H9Si, bonded to 3 H and Si", "atoms_like_it_with_itself": 3, "bond_lengths_ang": {"H": [1.09, 1.1, 1.1], "Si": [1.89]}, "height_over_the_clean_face's_outermost_heavy_atom_ang": 2.9, "binding_energy_eV": {"r²SCAN": 283.75, "RPBE": 283.8, "PBEsol": 283.75}, "shifts": [{"from": "free SiMe3(NMe2)'s C bonded to 3 H and Si", "eV": {"r²SCAN": -1.45, "RPBE": -1.6, "PBEsol": -1.44}, "initial-state_part_in_r²SCAN_eV": 0.72, "final-state_part_in_r²SCAN_eV": -2.17}], "in_r²SCAN": {"bader_charge_without_and_with_the_hole_e": [-0.7, -1.42], "species'_gain_of_bader_electrons_with_the_hole": 0.56, "range_of_the_like_atoms'_initial-state_shifts_from_this_one_eV": [-0.01, 0.14], "correction_for_the_hole's_images_already_included_eV": -0.06}}, {"line": "Cu 2p3/2", "atom": "Cu5", "which_is": "surface Cu bonded to 7 Cu, and to Si of the species", "atoms_like_it_with_itself": 2, "bond_lengths_ang": {"Cu": "2.42 to 2.59", "species Si": [2.51]}, "height_over_the_clean_face's_outermost_heavy_atom_ang": 0.1, "binding_energy_eV": {"r²SCAN": 932.6, "RPBE": 932.61, "PBEsol": 932.59}, "shifts": [{"from": "the substrate's own line", "eV": {"r²SCAN": -0.2, "RPBE": -0.2, "PBEsol": -0.22}, "initial-state_part_in_r²SCAN_eV": -0.38, "final-state_part_in_r²SCAN_eV": 0.18}], "in_r²SCAN": {"bader_charge_without_and_with_the_hole_e": [0.04, 0.53], "range_of_the_like_atoms'_initial-state_shifts_from_this_one_eV": [0.0, 0.31], "correction_for_the_hole's_images_already_included_eV": 0.0}}, {"line": "Cu 2p3/2", "atom": "Cu6", "which_is": "surface Cu bonded to 7 Cu, and to N of the species", "atoms_like_it_with_itself": 2, "bond_lengths_ang": {"Cu": "2.49 to 2.59", "species N": [1.98]}, "height_over_the_clean_face's_outermost_heavy_atom_ang": 0.1, "binding_energy_eV": {"r²SCAN": 932.31, "RPBE": 932.33, "PBEsol": 932.33}, "shifts": [{"from": "the substrate's own line", "eV": {"r²SCAN": -0.49, "RPBE": -0.48, "PBEsol": -0.48}, "initial-state_part_in_r²SCAN_eV": -0.48, "final-state_part_in_r²SCAN_eV": -0.01}], "in_r²SCAN": {"bader_charge_without_and_with_the_hole_e": [0.23, 0.7], "correction_for_the_hole's_images_already_included_eV": 0.0}}], "agreement_of_the_functionals": {"shifts_whose_sign_they_agree_on": 6, "shifts_whose_sign_they_disagree_on": 0, "their_mean_span": "0.15 eV, or 12% of the shifts' mean size"}, "clean_face's_top_atoms'_binding_energies_in_r²SCAN_eV": ["Cu bonded to 7 Cu, 0.0 Å deep: 932.38", "Cu bonded to 11 Cu, 1.1 Å deep: 932.71", "Cu bonded to 12 Cu, 2.5 Å deep: 932.77"], "structure": {"about": "In Å, with z along the outward normal. The atoms with lines are numbered, and the rest of the species and the slab's nearest atoms follow.", "cell_ang": [[10.07, 0.0, 0.0], [0.0, 10.681, 0.0], [0.0, 0.0, 21.0]], "atoms": ["Si1 0.00 0.00 0.00", "N2 4.79 -0.04 -0.52", "C3 4.81 -1.22 0.33", "C4 0.69 1.60 0.71", "Cu5 -1.40 -0.04 -2.08", "Cu6 6.07 -0.03 -2.03", "C -1.76 -0.14 0.68", "H -2.42 0.67 0.37", "H -2.23 -1.09 0.42", "H -1.68 -0.10 1.78", "C 0.90 -1.50 0.72", "H 0.92 -1.44 1.81", "H 1.92 -1.58 0.35", "H 0.37 -2.41 0.42", "H 1.71 1.81 0.36", "H 0.70 1.57 1.80", "H 0.07 2.45 0.39", "C 4.74 1.14 0.33", "H 4.71 2.06 -0.28", "H 5.61 1.20 1.00", "H 3.84 1.13 0.97", "H 4.83 -2.14 -0.27", "H 3.93 -1.26 0.98", "H 5.70 -1.23 0.98", "Cu 3.54 -0.05 -2.04", "Cu 1.02 -0.04 -2.15", "Cu -0.21 -1.84 -3.30", "Cu -0.21 1.76 -3.30", "Cu 7.35 1.71 -3.28", "Cu -1.46 -0.04 -4.58", "Cu -2.72 -1.79 -3.28", "Cu 6.10 -0.04 -4.56", "Cu 4.83 1.75 -3.34", "Cu 4.83 -1.83 -3.34", "Cu 3.57 3.53 -2.18", "Cu -3.98 -3.60 -2.18", "Cu 3.57 -3.61 -2.18", "Cu 6.09 3.52 -2.18", "Cu 1.06 -3.61 -2.16", "Cu 1.06 3.53 -2.16", "Cu -1.47 3.53 -2.16", "Cu -1.47 -3.60 -2.16", "Cu 1.06 -0.04 -4.61", "Cu 3.56 -0.04 -4.56"]}, "run_times": ["the ground state of a slab in VASP, in PBEsol and then RPBE and then r²SCAN (94 atoms): 4,121 s on 16 vCPUs (AMD EPYC).", "a core hole of a slab in VASP, in PBEsol and then RPBE and then r²SCAN, 6 runs (94 atoms): 2,383 to 3,104 s each on 16 vCPUs (AMD EPYC, Intel Xeon)."]}